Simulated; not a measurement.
{"formula": "GaAlSb2", "space_group": "R3m", "property": "point defect", "of": {"defect": "Al vacancy"}, "method": {"name": "r²SCAN+rVV10 supercell at one k-point, searched from several starting structures in PBEsol, corrected for its size, and set against HSE06's band edges", "program": "VASP 6.6.1, with our DFT code for the band edges and the permittivity, and pydefect 0.10.1 for the correction", "known_error": "This sort of defect wasn't checked systematically, but donors' levels deeper than 0.1 eV were 0.4 eV from measured ones on average, and anion vacancies' 0.6 eV; formation energies were 0.5 eV off for Schottky and Frenkel pairs, nearly all in halides, and a like calculation of neutral oxygen vacancies was 0.8 eV off."}, "notes": ["Charges from +1 to −3 were calculated, in a supercell of 48 atoms whose images lie 11.5 Å apart. There, at one mean-value k-point, away from Γ, VASP relaxed 24 defect structures with PBEsol, and then, with r²SCAN+rVV10, the best at each charge that the defect held. A relaxation stops, often at its first step in the second functional, once it is predicted to gain under 4 meV more in the first or 8 meV in the second, and that gain is counted. One that runs out of steps may have up to 50 meV left. The size correction (after Kumagai and Oba) uses a static permittivity of 13.6 to 13.8 by axis.", "At a charge of −1 or above, the vacancy's holes can bond the anions around it in many ways. So further starting structures brought those anions together, or moved one towards the empty site. The most promising new structures, if any, were also relaxed in r²SCAN+rVV10, and count where it finds them clearly lower. A still lower one isn't ruled out.", "The remaining notes are on the crystal's structure and ground state.", "Without spin–orbit coupling, a narrow gap in r²SCAN+rVV10 of a compound of Sb, Te, Hg or Tl can be too wide as well as too narrow.", "With spin–orbit coupling a gap in r²SCAN+rVV10 is usually too narrow, so it needn't be nearer the real one than the gap without."], "caution": "Some of these results are doubtful; see the notes after them.", "structure": {"cell": {"a": 4.338, "c": 21.234}, "sites": [["Ga", "3a", 0, 0, 0], ["Al", "3a", 0, 0, 0.4997], ["Sb", "3a", 0, 0, 0.1246], ["Sb", "3a", 0, 0, 0.6253]], "relaxed_in": "r²SCAN+rVV10", "starting_structure": "a calculated one from the Materials Project"}, "values": {"host_band_gap_eV": 1.05, "stable_charges": [0, -1, -2, -3], "transition_levels": [{"charges": "0/-1", "above_valence_band_eV": 0.03, "below_conduction_band_eV": 1.02, "kind": "shallow acceptor"}, {"charges": "-1/-2", "above_valence_band_eV": 0.5, "below_conduction_band_eV": 0.55}, {"charges": "-2/-3", "above_valence_band_eV": 0.71, "below_conduction_band_eV": 0.34}], "formation_energy_with_fermi_level_at_valence_band_top_eV": {"0": 2.59, "-1": 2.62, "-2": 3.12, "-3": 3.83}, "formation_energy_with_fermi_level_in_mid_gap_eV": 2.07, "growth_for_these_energies": {"favours_the_defect": "most", "chemical_potentials_from_elements_at_0_K_eV": {"Al": -0.47}, "in_equilibrium_with": ["elemental Sb", "solid AlSb from the Materials Project"]}, "opposite_growth": {"chemical_potentials_from_elements_at_0_K_eV": {"Al": -0.06}, "in_equilibrium_with": ["elemental Ga", "solid AlSb from the Materials Project", "solid GaSb from the Materials Project"], "adds_to_formation_energy_eV": 0.41}, "unpaired_electrons": {"-1": 0, "-2": 1, "-3": 0}}, "ground_state": {"method": "r²SCAN+rVV10", "program": "our DFT code", "energy_above_hull_meV_per_atom": 3, "magnetic_order": "none"}, "notes_on_the_results": {"notes": ["Aligned by the mean electrostatic potential, HSE06's valence-band top lies 0.17 eV below r²SCAN+rVV10's, and its conduction-band bottom 0.19 eV above r²SCAN+rVV10's, whose gap is 0.68 eV with the supercell's settings. These values leave out spin–orbit coupling, which narrows the ground state's gap by 0.21 eV. Unless it is said below, a deep level stays put while those edges move, so its depth changes by that edge's shift.", "The level (0/−1) is shallow: no deeper state of its hole was found by a search that began in PBEsol, and a hydrogen-like model with a calculated band mass of 0.35 free-electron masses binds it by roughly 0.025 eV. No positive state was found to be stable in the gap (though +1 misses by under 0.01 eV). At a charge of −1 and −2 the hole has a wide orbital made of the band's own states, so that hole's energy is counted from the valence-band top, and moves with it from r²SCAN to HSE06.", "At a charge of −3, its 4 nearest Sb (at first 2.66 Å away) move about 0.35 Å inwards. At a charge of −2, with one unpaired electron, its 4 nearest Sb (at first 2.66 Å away) move about 0.35 Å inwards. At a charge of −1, its 4 nearest Sb (at first 2.66 Å away) move about 0.35 Å inwards.", "At a charge of +1 it or the atoms near it can rearrange, but the best such structure that was found misses being stable by 0.00 eV where it comes nearest: one Sb atom nearby moves 2.2 Å, into the empty site, and then has 3 Sb at 2.89 to 2.93 Å.", "These energies put the crystal 3 meV per atom above its competing phases of other formulas, which is within the functional's error, so it is taken as level with them, which narrows the chemical potentials' range or fixes them.", "The following capture's numbers are only for information, and aren't settled, since a carrier has a wide orbital, which so small a cell confines. At a charge of −1 the defect can capture an electron from the conduction-band bottom, which frees 0.55 eV. The atoms then move, by 1.7 amu^½ Å in mass-weighted distance, and give 0.05 eV to phonons, so the emission peaks at 0.49 eV. They relax too little within the cell for the phonons' energy to be told from noise, but by a classical estimate the band is 0.12 eV wide at half its height at 300 K. As it came, that energy is 23 meV, for a Huang–Rhys factor of 2.3, which is only for information. The two states' parabolas cross 1.1 eV up, which is the classical barrier to capture without light. Any error in HSE06's gap passes into these energies.", "These numbers aren't settled, and are only for information. With the Fermi level at the valence-band top, the formation energy came out at 2.60 eV at a charge of +1.", "The size correction reaches 1.5 eV, so the energy at a charge of −3 is less sure. The charge −2 is stable by only 0.10 eV, which is within this method's error, so it may not be stable at all. Only the nearest neighbours are listed, so longer bonds may be left out."]}, "run_times": {"this_property": ["Our DFT code, r²SCAN single point, 2 runs (4 atoms): 5 s (108 k-points) and 8 s (392 k-points) on 4 vCPUs (AMD EPYC).", "Our DFT code, r²SCAN single point with band energies, 4 runs (4 atoms, 196 k-points): from 6 s (bands at 4 k-points) to 12 s (bands at 98 k-points) on 4 vCPUs, summing to 32 s.", "Our DFT code, HSE06 single point with band energies (4 atoms, 108 k-points, bands at 1 k-point): 20 s on 16 vCPUs (AMD EPYC).", "Our DFT code, r²SCAN DFPT Γ-point phonons, permittivity and Born charges with their ground state (4 atoms, 392 k-points, further k-points of its own for the field's response): 2.6 min on 4 vCPUs (Intel Xeon 6975P-C).", "pydefect, finite-size charge corrections, 27 runs: 2 to 4 s each on 4 vCPUs, summing to 71 s.", "Its runs, timed or not, include those on the perfect crystal, and any on an element, but not those behind its hull of competing phases."]}}